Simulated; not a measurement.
{"formula": "Bi4Ti3O12", "space_group": "Pc", "property": "band gap under pressure", "method": {"name": "r²SCAN, from cells of slightly less and more volume with the shape and atoms relaxed, at 0 K", "program": "dft", "known_error": "In our tests of r²SCAN on nine mostly stiff crystals without moments, the gap's dE/d ln V was on average 1.0 eV from the measured one and its dE/dP 7 meV per GPa, though a soft crystal's error per GPa can be many times that."}, "notes": ["The slopes leave out spin–orbit coupling, which can change them.", "The remaining notes are on the crystal's structure and ground state.", "With spin–orbit coupling a gap in r²SCAN is usually too narrow, so it needn't be nearer the real one than the gap without."], "caution": "Some of these results are doubtful; see the notes after them.", "structure": {"cell": {"a": 16.788, "b": 5.411, "c": 5.464, "beta": 99.34}, "sites": [["Bi", "2a", 0, 0.227, 0], ["Bi", "2a", 0.154, 0.2712, 0.5817], ["Bi", "2a", 0.446, 0.2465, 0.7438], ["Bi", "2a", 0.7114, 0.25, 0.8806], ["Ti", "2a", 0.3226, 0.2508, 0.2317], ["Ti", "2a", 0.5814, 0.2524, 0.3575], ["Ti", "2a", 0.8346, 0.2521, 0.4901], ["O", "2a", 0.0782, 0.4896, 0.8176], ["O", "2a", 0.0784, 0.01, 0.3177], ["O", "2a", 0.2183, 0.3041, 0.1861], ["O", "2a", 0.3347, 0.0352, 0.5379], ["O", "2a", 0.3585, 0.4839, 1.0007], ["O", "2a", 0.4656, 0.1856, 0.3481], ["O", "2a", 0.5661, 0.4634, 0.6677], ["O", "2a", 0.6004, 0.0265, 0.1247], ["O", "2a", 0.6984, 0.3228, 0.4673], ["O", "2a", 0.8, 0.0281, 0.2179], ["O", "2a", 0.8276, 0.4516, 0.8028], ["O", "2a", 0.9397, 0.1909, 0.5528]], "relaxed_in": "r²SCAN", "starting_structure": "a calculated one from the Materials Project"}, "values": {"gap_slope_with_pressure_meV_per_GPa": null, "gap_slope_with_log_volume_eV": null, "least_direct_gap_slope_with_log_volume_eV": null, "hydrostatic_bulk_modulus_GPa": 83.1}, "ground_state": {"method": "r²SCAN", "program": "dft", "energy_above_hull_meV_per_atom": 0, "band_gap_eV": 2.78, "band_gap_with_spin_orbit_eV": 2.65, "magnetic_order": "none"}, "notes_on_the_results": {"notes": ["With 2% less and more volume (steps of 0.02 in ln V), and the shape and atoms relaxed, the pressure changes by +1.79 and −1.54 GPa, which is a bulk modulus of 83.1 GPa. Each 1% of volume changes a by 0.36%, b by 0.24% and c by 0.39%, and the angles too.", "The r²SCAN gap changes by +4 meV when squeezed and by +13 meV when stretched. Those make no single slope. The squeezed side alone gives a dE/d ln V of −0.21 eV and the stretched side 0.66, and neither counts as a result.", "The least direct gap changes by 0 meV when squeezed and by +13 meV when stretched. Those make no single slope. The squeezed side alone gives a dE/d ln V of −0.02 eV and the stretched side 0.65, and neither counts as a result.", "The remaining notes are on the crystal's structure and ground state.", "The ground state's band edges weren't searched for again with spin–orbit coupling, so its gap with that may be too wide.", "Without spin–orbit coupling, a wide gap in r²SCAN of an oxide of Bi is typically within about 10% of the measured edge of absorption."]}, "run_times": {"this_property": ["r²SCAN relaxation in a fixed cell, 9 runs (38 atoms, 84 k-points): from 2.0 min (4 steps) to 16 min (18 steps) on 16 vCPUs, summing to 55 min.", "r²SCAN single point with band energies, 3 runs (38 atoms, 24 k-points, bands at 50 k-points): 33 to 50 s each on 16 vCPUs (AMD EPYC), summing to 2.1 min.", "Together these used 15 vCPU-hours."]}}